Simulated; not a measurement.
{"formula": "V9Fe3Ga4", "space_group": "Pm", "property": "relaxed structure and formation energy", "method": {"name": "r²SCAN", "program": "dft", "known_error": "On magnetic metals in our tests, it missed measured formation enthalpies by 0.08 eV per atom and volumes by 2% on average. Its competing phases and elements may have used any of our builds. Put on one zero, their energies agreed within 0.13 meV per atom in nine of ten, but about one magnetic run in fifty ended in another state."}, "notes": ["A learned potential took the relaxation's first steps, and DFT finished it. No distortion of lower symmetry was looked for, except any that an order of spins or orbitals brings, so the crystal may be unstable against one.", "The hull is built from a list of measured and predicted phases of these elements, in the same method. Most of those were relaxed by a learned potential and then loosely by DFT, which in a few left the potential's cell as it was.", "In our tests the cohesive energies of 22 transition metals missed by 0.4 eV per atom on average, and a compound carries its elements' errors in proportion.", "The states at the Fermi level are averaged over about 0.1 eV.", "A label such as V1 counts that element's sites, in the structure's order.", "The formation energy is relative to bcc V, ferromagnetic bcc Fe and α-Ga.", "Our list of phases has no other structure of this formula, so none was compared.", "The relaxed crystal is itself among the listed phases, one from the Materials Project.", "r²SCAN puts the magnetic metals Cr, Fe and Co too low in energy beside many of their compounds, so one that has been made can seem unstable, most of all where that element is among its competing phases. In our tests, the formation energies of CoSb, Co₂P, Zr₂Co, HfCo₂, FeGe, FeSi and Cr₃Si lay about 0.1 to 0.2 eV per atom above measured ones, but those of Pt's alloys with Cr or Fe (CrPt₃, FePt, FePt₃ and Fe₃Pt) lay about as far below.", "r²SCAN can give a metal moments that are too large, or that the real one lacks, and can choose the wrong order."], "caution": "Some of these results are doubtful; see the notes after them.", "values": {"formation_energy_eV_per_atom": -0.199, "energy_above_hull_meV_per_atom": 44, "cohesive_energy_eV_per_atom": 4.41, "band_gap_eV": 0.0, "states_at_fermi_level_per_eV_per_atom": 0.63, "unenhanced_sommerfeld_coefficient_mJ_per_K2_per_mol_of_atoms": 1.49, "density_g_per_cm3": 7.24, "volume_Å3_per_atom": 12.97, "magnetic_order": "ferrimagnetic", "kind_of_order_is_decided_in_this_method": false, "net_moment_μB_per_formula_unit": 1.21, "dimensions_of_bonding": 3, "is_polar": true, "nearest_neighbours_Å": {"V–V": 2.3, "V–Fe": 2.34, "Fe–Ga": 2.61, "V–Ga": 2.61}, "neighbours": {"V1 and V3": "8 V (2 at 2.32 to 2.39 and 6 at 2.87 to 2.89 Å), 4 Ga at 2.61 to 2.66 Å and 2 Fe at 2.88 Å", "V2 and V4": "4 Fe (2 at 2.34 to 2.38 and 2 at 2.86 to 2.87 Å), 4 Ga at 2.62 to 2.64 Å and 6 V at 2.84 to 2.92 Å", "V5": "2 Fe at 2.37 Å (180° apart), 4 Ga (2 at 2.62, 1 at 2.63 and 1 at 2.64 Å) and 8 V (2 at 2.87, 2 at 2.88 and 4 at 2.89 Å)", "V6 and V7": "7 V (2 at 2.30 to 2.37 and 5 at 2.85 to 2.92 Å), 4 Ga at 2.61 to 2.65 Å and 3 Fe at 2.87 to 2.90 Å", "Fe1 and Fe3": "8 V (2 at 2.34 to 2.38 and 6 at 2.86 to 2.89 Å), 4 Ga at 2.61 to 2.64 Å and 2 Fe at 2.88 Å", "Fe2": "10 V (2 at 2.35 to 2.37 and 8 at 2.87 to 2.90 Å) and 4 Ga (2 at 2.61, 1 at 2.63 and 1 at 2.64 Å)", "Ga1 and Ga2": "3 Fe at 2.61 to 2.64 Å and 9 V at 2.61 to 2.66 Å [icosahedron]", "Ga3": "4 Fe (2 at 2.61 and 2 at 2.63 Å) and 8 V (2 at 2.62, 5 at 2.63 and 1 at 2.64 Å) [icosahedron]", "Ga4": "10 V at 2.61 to 2.65 Å and 2 Fe at 2.63 and 2.64 Å [icosahedron]"}, "lowest_mixture_of_other_formulas": [{"formula": "V3Ga", "space_group": "Fm-3m", "share_of_atoms": 0.5, "formation_energy_eV_per_atom": -0.278, "structure_is_from": "our own calculations"}, {"formula": "VFe3", "space_group": "Immm", "share_of_atoms": 0.25, "formation_energy_eV_per_atom": -0.115, "structure_is_from": "our own calculations"}, {"formula": "VGa", "space_group": "P4/mmm", "share_of_atoms": 0.25, "formation_energy_eV_per_atom": -0.301, "structure_is_by_analogy": true}], "energy_above_that_mixture_meV_per_atom": 44}, "structure": {"cell": {"a": 4.711, "b": 4.67, "c": 9.435, "beta": 90.25}, "sites": [["V", "1a", 0, 0, 0], ["V", "1a", 0.0105, 0, 0.4989], ["V", "1a", 0.5078, 0, 1.0017], ["V", "1b", 0.2522, 0.5, 0.3767], ["V", "1b", 0.2526, 0.5, 0.8764], ["V", "2c", 0.7526, 0.2486, 0.75], ["V", "2c", 0.7596, 0.2465, 0.2526], ["Fe", "1a", 0.5063, 0, 0.5002], ["Fe", "1b", 0.2546, 0.5, 0.1274], ["Fe", "1b", 0.2534, 0.5, 0.6254], ["Ga", "1a", 0.2556, 0, 0.7496], ["Ga", "1a", 0.2578, 0, 0.2504], ["Ga", "1b", 0.7516, 0.5, 0.5016], ["Ga", "1b", 0.7547, 0.5, 0.0018]], "relaxed_in": "r²SCAN", "before_relaxation": {"source": "a calculated one from the Materials Project", "space_group": "Pm", "cell": {"a": 4.698, "b": 4.66, "c": 9.48, "beta": 90.01}, "sites": [["V", "1a", 0, 0, 0], ["V", "1a", 0.0109, 0, 0.4995], ["V", "1a", 0.4993, 0, 0.9998], ["V", "1b", 0.2503, 0.5, 0.3775], ["V", "1b", 0.2497, 0.5, 0.8772], ["V", "2c", 0.7501, 0.2526, 0.7504], ["V", "2c", 0.7549, 0.2508, 0.2533], ["Fe", "1a", 0.5032, 0, 0.4986], ["Fe", "1b", 0.2485, 0.5, 0.1277], ["Fe", "1b", 0.2494, 0.5, 0.6241], ["Ga", "1a", 0.2529, 0, 0.7501], ["Ga", "1a", 0.2538, 0, 0.2503], ["Ga", "1b", 0.7469, 0.5, 0.5014], ["Ga", "1b", 0.7494, 0.5, 0.0015]]}}, "notes_on_the_results": {"notes": ["The magnetic order is undecided, since the lowest states are too close to rank with confidence."]}, "run_times": {"relaxation_and_ground_state": ["The learned potential PET-OMat, first guess at the structure, which DFT may not use (16 atoms): 11 s on 4 vCPUs (AMD EPYC).", "r²SCAN single point, 8 runs (spin-polarised): from 2.5 min (16 atoms, 48 k-points) to 13 min (16 atoms, 216 k-points, light settings) on 4 vCPUs, summing to 61 min.", "r²SCAN single point, 13 runs (spin-polarised, light settings): from 83 s (16 atoms, 216 k-points) to 5.5 min (16 atoms, 180 k-points) on 16 vCPUs (AMD EPYC), summing to 36 min.", "r²SCAN relaxation, 3 runs (spin-polarised): from 56 s (16 atoms, 180 k-points, 7 steps) to 2.4 min (32 atoms, 90 k-points, 6 steps) on 16 vCPUs (AMD EPYC), summing to 4.5 min.", "r²SCAN single point, 9 runs: from 16 s (16 atoms, 216 k-points, light settings) to 2.5 min (32 atoms, 216 k-points, spin-polarised) on 16 vCPUs (AMD EPYC), summing to 9.1 min.", "r²SCAN single point, 4 runs (spin-polarised): from 4 s (16 atoms, 252 k-points, light settings) to 7 s (32 atoms, 108 k-points, light settings) on one H100 GPU, summing to 21 s.", "r²SCAN single point, with its SCF unconverged, 2 runs (16 atoms, 180 k-points, spin-polarised, light settings): 14 to 20 min each on 4 vCPUs.", "r²SCAN single point with band energies (16 atoms, 432 k-points, bands at 304 k-points, spin-polarised): 2.8 min on 16 vCPUs (AMD EPYC).", "Together these used 20 vCPU-hours and 21 s of an H100."]}}